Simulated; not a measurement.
{"formula": "C18H20Li2O12", "space_group": "P-1", "property": "effective masses", "method": {"name": "r²SCAN+rVV10 without spin–orbit coupling or phonons, as the bare bands' conductivity masses, averaged over each edge's carriers at 300 K", "program": "The DFT code and BoltzTraP2 26.3.1", "known_error": "We have no test on crystals of molecules or on bands as narrow as its electrons', whose masses depend strongly on the functional, and whose real carriers often hop as small polarons."}, "notes": ["A carrier's mass is the harmonic mean over directions.", "The distance to the next band is the least at one k-point, among the states within 0.1 eV of the edge.", "A density-of-states mass gives the effective density of states at 300 K, and can lie under the conductivity mass where a band isn't parabolic.", "Values are capped at 50 mₑ. A heavier mass is only rough, and the interpolation's noise can make it far too light.", "Coordinates of k are in the reciprocal axes of the conventional cell."], "caution": "The crystal's structure or ground state is in some doubt; see the notes after the results.", "values": {"electron_mass_mₑ": "over 50", "electron_masses_by_direction_mₑ": {"at 14° from [01−1]": 35, "at 15° from a": "over 50", "at 14° from [011]": "over 50"}, "electron_density_of_states_mass_mₑ": 17, "effective_density_of_conduction_states_at_300_K_per_cm3": 1.8e+21, "conduction_bottom_at": "Γ", "distance_to_the_next_conduction_band_eV": 1.01, "hole_mass_mₑ": 1.6, "hole_masses_by_direction_mₑ": {"at 12° from [1−10]": 0.79, "at 10° from [110]": 1.9, "normal to the ab plane": "over 50"}, "hole_density_of_states_mass_mₑ": 2.8, "effective_density_of_valence_states_at_300_K_per_cm3": 1.2e+20, "valence_top_at": "zone-boundary point k = (0.5, 0.5, 0.5)", "distance_to_the_next_valence_band_eV": 0.93}, "structure": {"cell": {"a": 7.457, "b": 7.758, "c": 9.139, "alpha": 62.14, "beta": 81.78, "gamma": 81.18}, "sites": [["Li", "2i", 0.1189, 0.2598, 0.1916], ["H", "2i", 0.0613, 0.2001, 0.9414], ["H", "2i", 0.1016, 0.0021, 0.0955], ["H", "2i", 0.2218, 0.5792, 0.1013], ["H", "2i", 0.2257, 0.5488, 0.9438], ["H", "2i", 0.3412, 0.8701, 0.947], ["H", "2i", 0.369, 0.8853, 0.6646], ["H", "2i", 0.4358, 0.0956, 0.8618], ["H", "2i", 0.4633, 0.1113, 0.5784], ["H", "2i", 0.4309, 0.1141, 0.1379], ["H", "2i", 0.5013, 0.4693, 0.7878], ["C", "2i", 0.0634, 0.7228, 0.4754], ["C", "2i", 0.1162, 0.1761, 0.5288], ["C", "2i", 0.1691, 0.6482, 0.6153], ["C", "2i", 0.168, 0.6827, 0.3492], ["C", "2i", 0.3497, 0.5625, 0.5727], ["C", "2i", 0.3484, 0.5807, 0.4135], ["C", "2i", 0.3746, 0.0152, 0.6804], ["C", "2i", 0.4334, 0.9643, 0.8474], ["C", "2i", 0.5009, 0.4817, 0.6644], ["O", "2i", 0.1057, 0.1422, 0.0508], ["O", "2i", 0.1256, 0.651, 0.7507], ["O", "2i", 0.1295, 0.7243, 0.2071], ["O", "2i", 0.1927, 0.1172, 0.6701], ["O", "2i", 0.1951, 0.1447, 0.4139], ["O", "2i", 0.2523, 0.4819, 0.0601]], "relaxed_in": "r²SCAN+rVV10", "starting_structure": "a measured one from the Crystallography Open Database"}, "ground_state": {"method": "r²SCAN+rVV10", "program": "dft", "energy_above_hull_meV_per_atom": 157, "magnetic_order": "none"}, "notes_on_the_results": {"notes": ["Electrons, whose edge lies at Γ: 34.6 mₑ at 14° from [01−1], 83 at 15° from a and 1200 at 14° from [011], with a harmonic mean of 72. Their density-of-states mass, with all bands and valleys, is 17.1 mₑ. At the edge's own wavevector, the next band lies 1.07 eV higher. Among the states within 0.1 eV of the edge, that vertical distance falls to about 1.01 eV.", "Holes, whose edge lies at the zone-boundary point k = (0.5, 0.5, 0.5): 0.79 mₑ at 12° from [1−10], 1.86 at 10° from [110] and 93 normal to the ab plane, with a harmonic mean of 1.65. Their density-of-states mass, with all bands and valleys, is 2.79 mₑ. At the edge's own wavevector, the next band lies 1.16 eV lower. Among the states within 0.1 eV of the edge, that vertical distance falls to about 0.93 eV.", "The remaining notes are on the crystal's structure and ground state.", "Its volume ends 8% smaller than in the measured structure from which it began. The calculation leaves out thermal and zero-point expansion.", "In our tests on crystals of molecules, so narrow a gap in r²SCAN+rVV10 was typically 25 to 40% narrower than HSE06's, which may itself be too narrow."]}, "run_times": {"this_property": ["r²SCAN+rVV10 single point with band energies, 5 runs (52 atoms, 3×3×3 k-mesh): from 12 s (bands at 61 k-points) to 49 s (bands at 320 k-points) on 16 vCPUs, summing to 2.3 min.", "BoltzTraP2, band interpolation and Boltzmann transport (52 atoms, 2 bands, 593 irreducible k-points): 5 s on 4 vCPUs (AMD EPYC).", "Together these used 37 vCPU-minutes."]}}